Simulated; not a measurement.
{"formula": "Mg4CdS5", "space_group": "P3m1", "property": "surface energy and band edges", "of": {"face": "(1 0 -1 0)", "terminations": ["Mg5S5, with Mg3Cd2S5 at 1.17 Å beneath it as cut", "Mg3Cd2S5, with Mg5S5 at 1.17 Å beneath it as cut"]}, "method": {"name": "r²SCAN on a slab, with HSE06 for the band edges that are marked so", "program": "dft", "known_error": "In our tests on ten faces, ionisation energies were on average 0.4 eV off in HSE06 and 0.8 in r²SCAN, and up to 1.1 and 1.7 too low (MgO), and seven faces' affinities 0.3 and 0.4 eV off on average, and up to 0.9 and 1.2; the surface energy is untested."}, "notes": ["The band edges are the crystal's own, and leave out the face's states in the gap, which either side may hold.", "The cut breaks 6.0 Mg–S (2.46 Å) and 1.5 Cd–S (2.52 Å) bonds per nm², for the two new faces together.", "The slab's two sides differ, so its energy and stress are their means, and any pair of numbers is in the order of the terminations.", "The slab is bare and stoichiometric. A learned potential (PET-OMat) chose its cut and starting positions, from which r²SCAN relaxed it, with its middle held. A reconstruction may have been missed.", "The remaining notes are on the crystal's structure and ground state.", "The gap in r²SCAN is typically 20 to 30% too narrow, by our tests."], "structure": {"cell": {"a": 4.055, "c": 32.621}, "sites": [["Mg", "1a", 0, 0, 0], ["Mg", "1a", 0, 0, 0.1967], ["Mg", "1a", 0, 0, 0.3936], ["Mg", "1a", 0, 0, 0.5905], ["Mg", "1a", 0, 0, 0.7954], ["Mg", "1b", "1/3", "2/3", 0.0983], ["Mg", "1b", "1/3", "2/3", 0.2952], ["Mg", "1b", "1/3", "2/3", 0.4921], ["Cd", "1b", "1/3", "2/3", 0.6916], ["Cd", "1b", "1/3", "2/3", 0.8963], ["S", "1a", 0, 0, 0.1215], ["S", "1a", 0, 0, 0.3184], ["S", "1a", 0, 0, 0.5153], ["S", "1a", 0, 0, 0.72], ["S", "1a", 0, 0, 0.9246], ["S", "1b", "1/3", "2/3", 0.023], ["S", "1b", "1/3", "2/3", 0.2199], ["S", "1b", "1/3", "2/3", 0.4168], ["S", "1b", "1/3", "2/3", 0.6134], ["S", "1b", "1/3", "2/3", 0.8181]], "relaxed_in": "r²SCAN", "starting_structure": "a calculated one from the Alexandria database", "slab": {"atoms": 100, "thickness_A": 17.6, "surface_cell": {"a": 4.05, "b": 32.62, "gamma": 90.0}}}, "values": {"mean_surface_energy_J_per_m2": 0.59, "ionisation_energy_eV": [6.26, 6.26], "electron_affinity_eV": [3.56, 3.57], "ionisation_energy_hse06_eV": [6.65, 6.64], "electron_affinity_hse06_eV": [3.43, 3.42], "filled_surface_states_above_valence_top_eV": 0.22, "mean_tensile_surface_stress_averaged_over_directions_N_per_m": -0.2, "outer_atoms_move_out_from_slab_middle_A": [{"Mg": -0.48, "S": {"least": 0.02, "greatest": 0.31}}, {"Mg": -0.48, "Cd": -0.44, "S": 0.06}]}, "ground_state": {"method": "r²SCAN", "program": "dft", "energy_above_hull_meV_per_atom": 21, "magnetic_order": "none"}, "run_times": {"this_property": ["The learned potential PET-OMat, first guess at the structure, which DFT may not use (20 atoms): 12 s on 4 vCPUs (AMD EPYC).", "The learned potential PET-OMat, screening and relaxations of candidate slabs, 4 runs (at most 128 atoms): from 89 s (1 face) to 10 min (15 faces) on 16 vCPUs, summing to 18 min.", "r²SCAN single point, 16 runs: from 18 s (60 atoms, 3 k-points, cell with vacuum) to 5.3 min (100 atoms, 28 k-points, cell with vacuum) on 16 vCPUs, summing to 27 min.", "r²SCAN single point, 5 runs (20 atoms): from 25 s (36 k-points) to 51 s (70 k-points) on 4 vCPUs (AMD EPYC), summing to 2.7 min.", "r²SCAN relaxation in a fixed cell, 7 runs (cell with vacuum): from 33 s (60 atoms, 4 k-points, 4 steps) to 3.5 min (100 atoms, 18 k-points, 3 steps) on 16 vCPUs (AMD EPYC), summing to 13 min.", "r²SCAN single point with band energies, 3 runs (cell with vacuum): from 3.0 min (100 atoms, 5 k-points, bands at 15 k-points) to 8.4 min (180 atoms, 3 k-points, bands at 11 k-points) on 16 vCPUs (AMD EPYC), summing to 18 min.", "r²SCAN single point with band energies, 2 runs (20 atoms, bands at 1 k-point): 14 s (25 k-points) and 15 s (36 k-points) on 4 vCPUs (AMD EPYC).", "HSE06 single point with band energies (20 atoms, 36 k-points, bands at 1 k-point): 39 s on 16 vCPUs (AMD EPYC).", "HSE06 single point, 3 runs (cell with vacuum): from 2.4 min (60 atoms, 3 k-points) to 5.6 min (120 atoms, 2 k-points) on 16 vCPUs (AMD EPYC), summing to 13 min.", "Together these used 24 vCPU-hours.", "These runs were for 4 cuts of its faces together."]}}